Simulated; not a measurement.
{"material": "A free film of polar orthorhombic (Pca2₁) HfO2 with (110) faces, 8 layers of cations thick, at its crystal's own lattice, with 3 × (H2O taken up) on each face of the cell", "series": ["A free film of polar orthorhombic (Pca2₁) HfO2 with (110) faces, 8 layers of cations thick, at its crystal's own lattice, with both faces ended alike. What changes is the ending.", "A free film of HfO2 with faces that come from the fluorite cube's {110}, 8 layers of cations thick, at its crystal's own lattice, with 3 × (H2O taken up) on each face of the cell. What changes is the phase and its face.", "A free film of polar orthorhombic (Pca2₁) HfO2 with (110) faces, 8 layers of cations thick, at its crystal's own lattice, with n × (H2O taken up) on each face of the cell. What changes is the number n.", "A free film of a compound in the phase polar orthorhombic (Pca2₁) with (110) faces, 8 layers of cations thick, at its crystal's own lattice, with 3 × (H2O taken up) on each face of the cell. What changes is the compound."], "method": "Plane-wave PAW DFT in VASP 6.6.1, with static nuclei and a 600 eV cutoff, on a neutral periodic film of Hf16O38H12 with 14 Å of vacuum and a dipole correction. It was cut from the crystal's r²SCAN+rVV10 structure (indexed on a cell of 5.225, 5.015 and 5.038 Å at 90.0°, 90.0° and 90.0°), with a face of 5.038 × 7.242 Å at 90.0°. Energies are on a 2×1 k-mesh that is shifted off Γ. Levels are on a 2×2 one with Γ, which can miss a band's edge, and so are HSE06's energies, as differences from r²SCAN+rVV10's. One-shot HSE06 is HSE06's energy and levels on r²SCAN+rVV10's orbitals, without self-consistency. There is no vibrational energy, substrate or electrode. The learned potential PET-MAD, with an electrostatic term of ours, relaxed 1320 arrangements of a face on 3 cuts of the crystal, with the inside held, and then 69 whole films. With its steps, r²SCAN+rVV10 relaxed 3 structures, and this is the lowest that keeps the phase. The others ended +0.31 and +0.31 eV from it. No larger cell was searched, and no other phase unless the film fell into it. Every atom was free, with no symmetry. The other functionals' values are single points on that structure and on its crystal's. By our own marks, a film keeps its phase if at most a twentieth of its middle layers' bonds break, as few are new, and as vectors they lie within 0.35 Å of the crystal's on average. A bond that moves by over 1.2 Å counts as broken.", "known_errors": ["r²SCAN+rVV10's adsorption energies of water, with no vibrations, against 10 heats measured on oxides' powders: 39% off on average (our mark is 25%), and 10 are too large in size; the changes between them are 59% off (mark 50%), and 26 of 33 go the right way. This missed our marks.", "r²SCAN+rVV10's adsorption energies of water and ammonia, with no vibrations, against 6 from thermal desorption off single faces of TiO2 and MgO: 24% off on average (our mark is 25%), and 5 are too large in size; the changes between them are 40% off (mark 50%), and 6 of 6 go the right way. This met our marks.", "r²SCAN+rVV10's surface energies with water, against 7 measured on powders: 62% off on average (our mark is 25%), and 0 are too large in size; the changes between them are 92% off (mark 50%), and 13 of 17 go the right way. This missed our marks.", "The crystals' ionisation energies in HSE06, one-shot or self-consistent, against 9 from photoemission on oxides and GaN: 7% off on average (our mark is 10%), and 3 are too large in size; the changes between them are 71% off (mark 50%), and 24 of 27 go the right way. This missed our marks.", "A search with twice the effort, from another seed, found a lower form, by over 0.02 J/m², in 3 of 34 films with an ending or moved ions that keep their phase. The largest gain was 0.09 J/m², or 8% of their mean surface energy.", "The records give the forms so found, but a film with no such start may have missed as much.", "With hydrogen on the faces, the levels depend on which of several nearly tied arrangements is lowest. In 33 of our first 94 watered films with several forms, those within 0.1 eV of each other differed by over 0.5 eV in the vacuum's step, and by up to 1.9 eV, or 30% of an ionisation energy.", "In PBEsol, Quantum ESPRESSO's energies for each area differ from VASP's by 1.1% on average, in 82 of our bare films.", "On average over the 348 of our bare HfO2 films that had both, one-shot HSE06 differs from self-consistent HSE06 by 0.3% in the energy for each area, +0.05 eV (+0.6%) in the ionisation energy and +0.13 eV (+2.5%) in the gap.", "Another code, our DFT code, with its own PAW files, puts the polar, antipolar and tetragonal crystals' r²SCAN+rVV10 energies over the monoclinic's within 2.1 meV per cation of VASP's, and within 3.5%."], "thickness_at_the_crystal's_density_nm": 1.45, "r²SCAN+rVV10_phase": "Of the 78 bonds that its middle has as cut, it has broken 0, and it has made 0 new. As vectors they lie 0.04 Å from the crystal's. The coordination there is 6.8. So it keeps its phase.", "energies": {"about": "The film's energy over that of its crystal and the gases, for the area of its two faces, so it's their mean. The cell takes up 6 H2O, as free molecules at 0 K.", "surface_energy_J_per_m2": {"r²SCAN+rVV10": -0.319, "r²SCAN": -0.374, "PBEsol": -0.425, "LDA": -0.741, "one-shot HSE06": -0.27}, "the_compound's_usual_phase": "monoclinic (P2₁/c)", "the_film's_energy_over_that_phase's_crystal_and_the_gases_meV_per_cation": {"r²SCAN+rVV10": -46.1, "r²SCAN": -44.8, "PBEsol": -61.0, "LDA": -162.4, "one-shot HSE06": -4.9}, "its_own_crystal's_part_of_that_meV_per_cation": {"r²SCAN+rVV10": 44.8, "r²SCAN": 61.7, "PBEsol": 60.0, "LDA": 48.6, "one-shot HSE06": 71.9}, "coverage": "8.22 × (H2O taken up) per nm²", "energy_of_the_change_from_the_bare_film_eV": {"for": "each (H2O taken up)", "r²SCAN+rVV10": -1.816, "r²SCAN": -1.667, "PBEsol": -1.6, "LDA": -1.984, "one-shot HSE06": -1.474, "methods_agree_on_the_sign": "yes"}}, "r²SCAN+rVV10_stress": {"about": "The film's stress beyond its crystal's, as the mean of its two faces. It's positive where a face would shrink, and x is along the cell's first axis.", "surface_stress_N_per_m": {"xx": -0.67, "yy": -0.78, "xy": 0.0}}, "r²SCAN+rVV10_polarisation": {"cations'_mean_shift_against_the_anions_along_x_y_and_the_normal_A": {"in_the_crystal": [-0.287, 0.0, 0.0], "in_the_film's_middle": [-0.28, 0.0, 0.0]}, "about_that_shift": "The film's is the crystal's, plus the mean change in each middle cation's offset from the centre of the 8 anions that are its nearest in the unstrained crystal.", "that_shift_in_the_middle_along_the_crystal's_as_percent_of_it": 97}, "levels_eV": {"the_top's_vacuum_over_the_bottom's": {"r²SCAN+rVV10": 0.01, "r²SCAN": 0.01, "PBEsol": 0.01, "LDA": 0.01}, "about_the_edges": "Against the vacuum beside each face. The film's own edges are its last filled and first empty levels, wherever in the film they lie. The crystal's edges are those of the bulk, placed by the mean potential at the middle layers' cations, so they leave out surface states and confinement.", "the_film's_own_edges": {"r²SCAN+rVV10": {"top": {"ionisation_energy": 5.83, "electron_affinity": 0.76}, "bottom": {"ionisation_energy": 5.83, "electron_affinity": 0.76}, "gap": 5.07}, "one-shot HSE06": {"top": {"ionisation_energy": 6.59, "electron_affinity": 0.7}, "bottom": {"ionisation_energy": 6.59, "electron_affinity": 0.7}, "gap": 5.89}}, "the_crystal's_edges": {"r²SCAN+rVV10": {"top": {"ionisation_energy": 5.81, "electron_affinity": 0.8}, "bottom": {"ionisation_energy": 5.8, "electron_affinity": 0.79}, "gap": 5.01}, "one-shot HSE06": {"top": {"ionisation_energy": 6.56, "electron_affinity": 0.29}, "bottom": {"ionisation_energy": 6.56, "electron_affinity": 0.29}, "gap": 6.27}}, "change_in_the_crystal's_ionisation_energy_from_the_bare_film_as_the_faces'_mean": {"r²SCAN+rVV10": -0.44, "one-shot HSE06": -0.43, "methods_agree_on_the_sign": "yes"}}, "r²SCAN+rVV10_structure": {"about": "Coordinations are Hoppe's effective ones, with their weighted bond lengths. An anion's charge is Bader's, with its hydrogens'. A face's anions are those down to 1.2 Å under its outer layer of cations.", "space_group_within_0.05_A": "P2_1", "its_cut_leaves_two_like_faces": true, "the_crystal": {"coordination": 6.8, "bond_A": 2.131, "bader_charge_e": 2.66, "anions": ["4 O on 3 cations at 2.10 Å, -1.32 e", "4 O on 4 cations at 2.17 Å, -1.34 e"]}, "layers_of_cations_from_the_top": {"coordination": [6.7, 6.6, 6.8, 6.8, 6.8, 6.8, 6.6, 6.7], "bond_A": [2.125, 2.122, 2.13, 2.129, 2.129, 2.13, 2.122, 2.125], "bader_charge_e": [2.68, 2.66, 2.66, 2.66, 2.66, 2.66, 2.66, 2.68]}, "spacings_between_them_A": [1.606, 2.02, 1.595, 2.031, 1.595, 2.02, 1.606], "their_changes_from_the_crystal's_percent": [2.3, -1.4, 1.6, -0.8, 1.6, -1.4, 2.3], "each_face's_anions_and_any_foreign_ones_inside": {"top": ["3 O on 3 cations at 2.09 Å, -1.31 e", "2 OH on 1 cation at 2.09 Å, -0.69 e", "1 OH on 2 cations at 2.16 Å, -0.69 e", "1 OH on 3 cations at 2.26 Å, -0.68 e", "1 OH2 on 1 cation at 2.22 Å, -0.01 e"], "bottom": ["3 O on 3 cations at 2.09 Å, -1.31 e", "2 OH on 1 cation at 2.09 Å, -0.69 e", "1 OH on 2 cations at 2.15 Å, -0.69 e", "1 OH on 3 cations at 2.26 Å, -0.68 e", "1 OH2 on 1 cation at 2.22 Å, -0.01 e"]}, "cell_A": [[5.038, 0.0, 0.0], [0.0, 7.242, 0.0], [0.0, 0.0, 31.7]], "fractional_positions": {"H": "0.7207 0.2600 0.7795; 0.9390 0.8417 0.7755; 0.5587 0.9763 0.7583; 0.3178 0.8291 0.7529; 0.3521 0.5118 0.7309; 0.1228 0.0544 0.7273; 0.6228 0.1909 0.2727; 0.8519 0.7334 0.2692; 0.8176 0.4162 0.2471; 0.0584 0.2690 0.2417; 0.4388 0.4031 0.2245; 0.2165 0.9838 0.2205", "O": "0.6565 0.1978 0.7548; 0.5212 0.8414 0.7547; 0.0263 0.8278 0.7488; 0.4849 0.5214 0.7090; 0.1273 0.1484 0.7053; 0.9723 0.5074 0.6964; 0.6218 0.0076 0.6784; 0.1120 0.8068 0.6652; 0.4989 0.3051 0.6403; 0.6023 0.6811 0.6386; 0.0009 0.2755 0.6360; 0.4998 0.0040 0.5920; 0.1016 0.6071 0.5912; 0.9994 0.9832 0.5879; 0.6050 0.4865 0.5644; 0.1072 0.2804 0.5499; 0.4952 0.7803 0.5262; 0.6078 0.1579 0.5233; 0.9948 0.7624 0.5222; 0.4949 0.4828 0.4779; 0.1079 0.0873 0.4767; 0.9952 0.4648 0.4738; 0.6074 0.9648 0.4501; 0.1049 0.7587 0.4355; 0.4994 0.2620 0.4121; 0.6016 0.6380 0.4089; 0.9997 0.2411 0.4081; 0.5012 0.9697 0.3640; 0.1023 0.5640 0.3614; 0.9990 0.9400 0.3597; 0.6122 0.4385 0.3348; 0.1220 0.2375 0.3216; 0.4725 0.7378 0.3036; 0.6273 0.0969 0.2948; 0.9850 0.7239 0.2910; 0.5261 0.4175 0.2512; 0.0210 0.4038 0.2453; 0.1561 0.0474 0.2452", "Hf": "0.7600 0.7565 0.6993; 0.7484 0.2734 0.6942; 0.2413 0.5328 0.6480; 0.2565 0.0480 0.6442; 0.7493 0.2384 0.5841; 0.7437 0.7544 0.5806; 0.2458 0.0115 0.5341; 0.2456 0.5284 0.5300; 0.7456 0.7167 0.4700; 0.7457 0.2336 0.4659; 0.2438 0.4908 0.4194; 0.2493 0.0067 0.4159; 0.7565 0.1971 0.3559; 0.7413 0.7124 0.3520; 0.2486 0.9718 0.3058; 0.2601 0.4886 0.3007"}}, "run_times": ["a crystal's r²SCAN+rVV10 relaxation in VASP, with steps from PET-MAD (12 atoms): 430 s on 8 vCPUs (AMD EPYC).", "a search of the faces with the learned potential PET-MAD, 8 runs (48 to 66 atoms): 126 to 707 s each on 16 vCPUs (AMD EPYC, Intel Xeon).", "a film's r²SCAN+rVV10 relaxation in VASP, with steps from PET-MAD, 4 runs (48 to 66 atoms): 416 to 2,012 s each on 16 vCPUs (AMD EPYC).", "relaxations with the learned potential PET-MAD, 7 runs (48 to 66 atoms): 25 to 71 s each on 8 vCPUs (AMD EPYC, Intel Xeon).", "a film's single points in VASP, in r²SCAN+rVV10, r²SCAN, PBEsol and the LDA, with Bader's charges by critic2, 2 runs (48 to 66 atoms): 598 to 831 s each on 16 vCPUs (AMD EPYC).", "a film's one-shot HSE06 single point in VASP, after one in r²SCAN+rVV10, 2 runs (48 to 66 atoms): 619 to 897 s each on 16 vCPUs (AMD EPYC).", "a crystal's single points in VASP, in r²SCAN+rVV10, r²SCAN, PBEsol and the LDA, with Bader's charges by critic2, 2 runs (12 atoms): 138 to 257 s each on 8 vCPUs (AMD EPYC, Intel Xeon).", "a crystal's one-shot HSE06 single point in VASP, after one in r²SCAN+rVV10, 3 runs (12 atoms): 124 to 135 s each on 8 vCPUs (AMD EPYC, Intel Xeon).", "a crystal's r²SCAN+rVV10 relaxation in VASP, with steps from PET-MAD (12 atoms): 473 s on 16 vCPUs (AMD EPYC).", "a crystal's single points in VASP, in r²SCAN+rVV10, r²SCAN, PBEsol and the LDA, with Bader's charges by critic2 (12 atoms): 176 s on 16 vCPUs (AMD EPYC).", "a film's HSE06 single point in VASP, after one in r²SCAN+rVV10 (48 atoms): 3,309 s on 32 vCPUs (Intel Xeon).", "a crystal's HSE06 single point in VASP, after one in r²SCAN+rVV10 (12 atoms): 1,012 s on 32 vCPUs (AMD EPYC).", "a molecule's r²SCAN+rVV10 relaxation in VASP, and its single points in the other functionals (3 atoms): 457 s on 16 vCPUs (AMD EPYC)."]}